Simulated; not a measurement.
{"formula": "YSc2Cu", "space_group": "Pnma", "property": "magnetic ordering temperature, exchange couplings and magnons", "method": {"name": "r²SCAN linear response, with a classical Monte Carlo", "program": "The DFT code and UppASD 6.0.2"}, "notes": ["The spins are turned slightly, with all the electrons free to relax, and the energy is mapped on E = −Σ J e·e over pairs of unit vectors, so a positive J favours parallel spins.", "The Curie–Weiss temperature is much rougher than an ordering temperature, and can have the wrong sign where couplings compete.", "A coupling's neighbours are the number of such pairs that an atom of its first site has, on average.", "The remaining notes are on the crystal's structure and ground state.", "r²SCAN can give a metal moments that are too large, or that the real one lacks, and can choose the wrong order."], "caution": "Some of these results are doubtful; see the notes after them.", "values": {"neel_temperature_K": 101, "mean_field_temperature_K": 128, "curie_weiss_temperature_K": 71, "model_keeps_the_order": true, "magnon_bandwidth_meV": 147, "fastest_magnon_speed_km_per_s": 25, "slowest_magnon_speed_km_per_s": 14, "mean_spins_with_what_they_induce_μB": {"Sc": 0.67}, "chief_couplings": [{"pair": "Sc–Sc", "distance_Å": 3.3, "neighbours": 2, "spins": "parallel", "J_meV": 5.58}, {"pair": "Sc–Sc", "distance_Å": 3.38, "neighbours": 1, "spins": "parallel", "J_meV": 4.09}, {"pair": "Sc–Sc", "distance_Å": 3.38, "neighbours": 2, "spins": "parallel", "J_meV": 2.19}, {"pair": "Sc–Sc", "distance_Å": 3.69, "neighbours": 1, "spins": "opposed", "J_meV": -2.3}, {"pair": "Sc–Sc", "distance_Å": 4.83, "neighbours": 1, "spins": "parallel", "J_meV": -2.23}, {"pair": "Sc–Sc", "distance_Å": 5.0, "neighbours": 2, "spins": "opposed", "J_meV": -1.16}, {"pair": "Sc–Sc", "distance_Å": 5.76, "neighbours": 1, "spins": "parallel", "J_meV": 2.84}, {"pair": "Sc–Sc", "distance_Å": 7.41, "neighbours": 2, "spins": "opposed", "J_meV": -1.75}]}, "structure": {"cell": {"a": 6.544, "b": 9.554, "c": 5.971}, "sites": [["Y", "4c", 0.0204, 0.25, 0.13], ["Sc", "8d", 0.1806, 0.0568, 0.6804], ["Cu", "4c", 0.404, 0.25, 0.9145]], "relaxed_in": "r²SCAN", "starting_structure": "a calculated one from the Alexandria database"}, "ground_state": {"method": "r²SCAN", "program": "dft", "energy_above_hull_meV_per_atom": 48, "magnetic_order": "antiferromagnetic"}, "notes_on_the_results": {"notes": ["No d or f shell in it has a moment of over 0.25 μB, so the model takes the atoms with the largest moments for its spins. Such moments needn't act as rigid spins, so its temperatures may be far off.", "In this calculation it is a metal.", "All of one atom's couplings add up to: Sc +33.2 meV. In such a sum each counts as positive where it favours this order. The model fades them out between 12 and 24 Å, and each sum is of the faded ones, though the chief couplings are given whole. Couplings that aren't listed change these sums markedly. In the model, parallel spins lie 7.4 meV per spin above this order, with the structure held.", "In the model this order is stable against every small turn, so no spiral, canting or other order lies lower.", "Moments this small change their size as they turn, which the model leaves out, so the temperatures may be wrong by a factor of two or more. Couplings that oppose this order cancel 33% of those that favour it. The Monte Carlo's figure is sensitive to errors in that share.", "The magnons are from linear spin-wave theory without anisotropy. The higher magnons would be broadened by the electrons' spin flips. The model holds these small moments at a fixed size, so its magnons may be far off.", "The response is on a k-mesh of 324 points, with a smearing of 0.1 eV.", "A metal's distant couplings converge slowly. In our test on 142 metals of up to 16 atoms, by the force theorem, a k-mesh 1.5 times as fine, with the couplings faded out by 36 Å, changed the mean-field temperature by a median 1%. It changed those stiffnesses and magnon speeds that we would give as values by a median 3%, and one in ten by over 14%, and it reversed the order's stability against small turns in 9 of the metals."]}, "run_times": {"this_property": ["r²SCAN single point (16 atoms, 36 k-points, spin-polarised, light settings): 46 s on 4 vCPUs (Intel Xeon).", "r²SCAN single point with exchange couplings (16 atoms, 324 k-points, spin-polarised): 41 min on 60 vCPUs (Intel Xeon).", "UppASD, classical Heisenberg Monte Carlo temperature scan with the model's ground state and spin waves (8 spins and 4,964 couplings per cell, supercells of some thousands of spins): 7.4 min on 2 vCPUs (AMD EPYC).", "Together these used 41 vCPU-hours."]}}